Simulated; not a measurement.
{"material": "amorphous SiO₂/largely crystalline HfO₂ with an oxide layer of P, at 10.9×10¹⁴ cations/cm²", "family": "thinner and thicker dipole layers between amorphous silica and largely crystalline hafnia", "design": {"dopant": "P", "codopant": null, "share": 50, "cations": 12}, "added_cations_1e14_per_cm2": {"P": 10.88}, "method": "Learned potentials made this structure. NEP89 quenched the two films, and PET-MAD relaxed them, and then, with every mass set to 25 u, melted the middle of the stack at 5000 K, held it at 3200 K for 4.5 ps, cooled it to 1400 K in 9 ps and then to 100 K, and relaxed it. r²SCAN at 500 eV (PAW, Γ point, dipole correction) then relaxed it for up to 12 steps, towards 0.12 eV/Å. Atoms tagged 0 stayed where the potentials put them, and those tagged 2 moved as one body. The undoped stacks' and crystalline oxides' values were calculated beforehand in the DFT code, with the same PAW files. A threshold shift is the vacuum step of a blank, which is the same stack with a layer of HfO₂, less this stack's. In trials with P alone, at eight cations a cell, no chain of bonds joined the silica to the hafnia in 3 of 16 cells. The shift of such a cell is that of two separate faces with the oxide between them, and not of a bonded gate stack. The blank's layer has as many cations as this one. What HSE06 adds to the blank is taken from a blank with eight. No cell was tested for whether bonds still join the silica to the hafnia.", "check_against_measurements": "At this dose the method failed its check. With La, Al and Y, mean shifts from the blank were 0.37 V off, where predicting no shift gives 0.29, though the three came out in the measured order. From the stack with no layer, which wasn't the check's zero, they were 0.20 V off. The measured values were interpolated or scaled from other doses, and the other elements and quantities are unchecked at this one. No measured shift was compared for P.", "limits": "There is no silicon channel, gate metal or fixed charge, and the layer was put at the interface by hand. The potentials have no explicit long-range electrostatics. PET-MAD's energies favour large dipoles more than r²SCAN's do, so it probably exaggerates differences between layers. The slab's free faces can set its gap. The melt's height is fixed by an assumed volume for each oxide, which the added thickness mostly repeats.", "note": "This is one small glass. Its step scatters from glass to glass by 0.6 to 1.2 V, depending on the layer, so only the mean of many is a prediction. A state's shares are as the DFT code divides it among the atoms, and another division would give other shares.", "zero_of_the_shifts": "The blank only adds HfO₂ to HfO₂, which should shift nothing, yet its vacuum step lies 0.41 ± 0.05 V from that of the stack with no layer, for an unknown cause. So the zero of these shifts is unsure by about that much, and those from the blank were mostly more negative than the measured ones.", "threshold_shift_of_all_cells_V": {"mean": -1.039, "standard_error": 0.156, "cells": 119, "mean_from_the_stack_with_no_layer": -0.634}, "r2SCAN": {"vacuum_step_hafnia_less_silica_eV": -1.052, "slab_gap_eV": 4.031, "highest_filled_state_shares": {"O": 0.96, "Si": 0.0, "Hf": 0.04, "P": 0.0}, "lowest_empty_state_shares": {"O": 0.37, "Si": 0.0, "Hf": 0.61, "P": 0.01}, "threshold_shift_V": -0.779, "largest_force_left_eV_per_angstrom": 0.057, "dopants": {"P": {"effective_coordination_number": 3.87, "oxygen_bond_angstrom": 1.535, "share_of_its_oxygens_on_Si": 0.17, "share_of_its_oxygens_on_Hf": 0.56}}, "Si_O_Si_bridges": 45, "oxygens_on_one_Si": 7, "O_O_bonds": 0}, "structure_from_the_learned_potentials": {"cell_angstrom": [10.5, 10.5, 32.0], "elements": "O Si O Si O O O Si Si Si Si O O O O O O O Si O O O O O O O O Si Si O O O Si Si Si Si O O O O O Si O Si Si O O Si O O O Si Si Si O O Si O O O O O O O O O O Si Si O O Si O O O Hf Hf O O O O Hf Hf O O Hf O O O Hf Hf O Hf O O O O O O Hf Hf Hf O Hf Hf O O O O O O O O O Hf Hf Hf O O O O Hf Hf O O O Hf O O Hf O Hf Hf O Hf O O O O Hf O O O O O P P O O P O O O O O O O O O P O O O O O P O P P O O O P O O O O O P O O P P O O P", "tags": "000111001000100001110011001000101100001100001110000111111100111110111110122111221122221221111121112222111211111111122221222222111121212122122222111111111111111111111111111111111111111111", "positions_angstrom": [[5.39, 8.342, 5.687], [2.246, 3.444, 5.77], [2.34, 6.485, 7.754], [3.585, 8.923, 10.689], [9.145, 5.416, 10.471], [6.206, 9.628, 12.662], [1.194, 2.421, 5.053], [0.856, 8.887, 6.269], [7.75, 4.732, 9.955], [4.861, 2.137, 6.385], [2.404, 6.354, 6.125], [0.125, 1.775, 7.378], [9.696, 9.037, 10.084], [1.341, 10.381, 5.831], [5.27, 7.155, 8.002], [6.27, 3.005, 6.397], [5.158, 4.375, 8.245], [3.572, 3.334, 10.209], [1.85, 0.793, 10.777], [6.06, 6.447, 13.026], [3.773, 2.955, 5.478], [7.704, 4.504, 8.281], [8.823, 9.821, 12.483], [4.842, 1.879, 12.109], [3.962, 6.274, 5.757], [1.108, 8.76, 7.866], [2.451, 7.912, 10.06], [6.443, 4.4, 7.25], [5.823, 9.786, 6.3], [7.312, 9.922, 5.711], [7.471, 10.344, 10.333], [1.628, 7.661, 5.53], [5.6, 5.563, 11.732], [6.35, 2.619, 11.494], [0.986, 2.712, 8.358], [5.941, 8.342, 8.858], [6.418, 5.698, 6.258], [5.719, 9.681, 7.929], [3.092, 10.391, 10.243], [1.564, 8.433, 14.443], [4.353, 1.982, 7.936], [0.433, 1.247, 5.874], [5.031, 0.62, 5.827], [8.786, 10.09, 6.264], [10.087, 9.319, 11.625], [5.069, 8.526, 10.196], [3.693, 8.889, 12.315], [1.553, 7.498, 8.768], [9.752, 8.802, 6.001], [9.444, 0.815, 5.412], [1.853, 4.984, 5.435], [3.552, 2.738, 11.765], [0.115, 5.249, 9.889], [4.83, 9.283, 13.411], [0.775, 10.369, 11.534], [2.273, 1.787, 11.958], [7.408, 10.473, 11.971], [5.907, 2.332, 9.906], [0.121, 3.906, 9.005], [8.699, 10.322, 7.879], [7.534, 8.152, 8.988], [6.533, 5.791, 10.432], [6.149, 6.151, 15.611], [0.27, 6.658, 9.166], [1.372, 1.682, 9.532], [2.088, 3.343, 7.369], [1.476, 5.201, 10.894], [8.381, 9.522, 9.265], [4.728, 3.025, 9.092], [7.717, 3.466, 10.919], [7.274, 1.52, 12.314], [5.295, 6.881, 6.4], [6.197, 0.598, 23.369], [7.76, 0.59, 26.943], [7.432, 9.34, 25.13], [1.611, 5.924, 22.56], [5.283, 9.436, 22.7], [8.649, 7.602, 23.597], [10.2, 0.595, 26.892], [4.903, 9.346, 24.934], [1.096, 7.597, 23.353], [10.346, 2.445, 22.747], [1.069, 4.09, 25.418], [2.509, 4.089, 26.945], [4.95, 7.594, 26.892], [8.905, 5.84, 26.518], [6.478, 4.372, 23.226], [7.76, 4.09, 26.947], [2.182, 2.34, 25.131], [7.764, 8.123, 20.489], [5.817, 5.374, 17.449], [8.393, 4.526, 20.031], [3.323, 2.608, 17.807], [10.152, 5.589, 21.717], [2.51, 0.589, 26.945], [2.758, 1.377, 21.531], [10.229, 6.371, 18.813], [7.277, 9.33, 21.911], [7.432, 2.341, 25.131], [3.654, 5.839, 26.52], [3.655, 9.338, 26.518], [6.319, 4.091, 25.42], [8.735, 3.582, 22.912], [5.386, 5.834, 22.271], [8.619, 5.709, 23.032], [2.182, 9.34, 25.13], [0.212, 2.811, 20.85], [3.23, 9.72, 22.737], [3.348, 9.592, 16.582], [7.477, 6.486, 21.527], [1.675, 6.699, 20.636], [1.05, 4.03, 23.322], [6.739, 3.782, 18.365], [4.926, 0.238, 20.976], [7.031, 2.339, 22.654], [1.068, 0.59, 25.419], [8.906, 2.34, 26.52], [10.2, 4.095, 26.889], [10.154, 2.347, 24.934], [4.298, 4.213, 17.274], [7.76, 7.59, 26.944], [1.07, 7.59, 25.417], [8.905, 9.34, 26.519], [2.509, 7.588, 26.943], [10.154, 9.349, 24.933], [10.153, 5.849, 24.933], [9.122, 9.391, 23.041], [5.766, 7.569, 23.303], [5.889, 4.781, 20.444], [10.358, 4.474, 19.941], [2.182, 5.838, 25.13], [0.68, 8.144, 19.943], [6.319, 7.59, 25.419], [8.791, 0.985, 22.79], [6.319, 0.589, 25.418], [3.521, 5.523, 22.325], [7.432, 5.839, 25.132], [10.201, 7.595, 26.889], [9.642, 8.671, 21.193], [3.655, 2.339, 26.52], [4.904, 2.346, 24.936], [4.95, 4.094, 26.891], [4.95, 0.592, 26.891], [4.903, 5.849, 24.935], [8.846, 4.89, 15.432], [0.81, 3.915, 17.348], [9.098, 7.048, 17.99], [5.647, 4.037, 12.149], [5.03, 8.063, 14.482], [0.982, 7.45, 13.557], [1.691, 4.236, 18.594], [7.739, 6.422, 18.072], [4.016, 5.714, 14.367], [9.116, 8.424, 18.682], [9.638, 7.102, 16.494], [2.047, 6.455, 12.914], [7.13, 2.543, 20.616], [10.493, 6.399, 14.261], [4.838, 6.854, 18.46], [2.149, 0.011, 22.056], [1.572, 2.814, 16.641], [6.374, 8.73, 19.12], [2.524, 0.63, 18.384], [0.754, 5.176, 16.317], [1.583, 8.786, 18.198], [5.242, 6.513, 14.409], [4.13, 2.304, 19.666], [4.298, 1.621, 21.023], [2.611, 5.407, 11.925], [4.177, 1.469, 16.397], [3.886, 9.118, 19.009], [3.955, 5.955, 11.375], [7.005, 3.888, 19.871], [0.147, 7.919, 12.333], [2.898, 4.076, 12.598], [1.55, 9.765, 20.881], [4.298, 10.456, 14.435], [4.948, 2.521, 22.035], [9.963, 5.788, 15.608], [4.945, 7.763, 20.856], [9.931, 3.711, 17.923], [2.774, 9.705, 18.023], [4.578, 0.045, 15.978], [1.012, 0.488, 23.029], [5.859, 10.04, 16.449], [5.016, 8.082, 19.349]]}, "structure_after_r2SCAN": {"cell_angstrom": [10.5, 10.5, 32.0], "elements": "O Si O Si O O O Si Si Si Si O O O O O O O Si O O O O O O O O Si Si O O O Si Si Si Si O O O O O Si O Si Si O O Si O O O Si Si Si O O Si O O O O O O O O O O Si Si O O Si O O O Hf Hf O O O O Hf Hf O O Hf O O O Hf Hf O Hf O O O O O O Hf Hf Hf O Hf Hf O O O O O O O O O Hf Hf Hf O O O O Hf Hf O O O Hf O O Hf O Hf Hf O Hf O O O O Hf O O O O O P P O O P O O O O O O O O O P O O O O O P O P P O O O P O O O O O P O O P P O O P", "tags": "000111001000100001110011001000101100001100001110000111111100111110111110122111221122221221111121112222111211111111122221222222111121212122122222111111111111111111111111111111111111111111", "positions_angstrom": [[5.39, 8.342, 5.687], [2.246, 3.444, 5.77], [2.34, 6.485, 7.754], [3.582, 8.946, 10.65], [9.157, 5.424, 10.474], [6.238, 9.619, 12.555], [1.194, 2.421, 5.053], [0.856, 8.887, 6.269], [7.767, 4.741, 9.946], [4.861, 2.137, 6.385], [2.404, 6.354, 6.125], [0.125, 1.775, 7.378], [9.716, 9.056, 10.029], [1.341, 10.381, 5.831], [5.27, 7.155, 8.002], [6.27, 3.005, 6.397], [5.158, 4.375, 8.245], [3.578, 3.34, 10.204], [1.876, 0.803, 10.755], [6.085, 6.564, 12.961], [3.773, 2.955, 5.478], [7.704, 4.504, 8.281], [8.858, 9.827, 12.441], [4.871, 1.945, 12.111], [3.962, 6.274, 5.757], [1.108, 8.76, 7.866], [2.451, 7.922, 10.051], [6.443, 4.4, 7.25], [5.823, 9.786, 6.3], [7.312, 9.922, 5.711], [7.507, 10.399, 10.304], [1.628, 7.661, 5.53], [5.633, 5.595, 11.728], [6.376, 2.656, 11.502], [0.986, 2.712, 8.358], [5.941, 8.342, 8.858], [6.418, 5.698, 6.258], [5.719, 9.681, 7.929], [3.111, 10.415, 10.184], [1.426, 8.395, 14.405], [4.353, 1.982, 7.936], [0.433, 1.247, 5.874], [5.031, 0.62, 5.827], [8.786, 10.09, 6.264], [10.11, 9.339, 11.561], [5.065, 8.528, 10.185], [3.676, 8.941, 12.271], [1.553, 7.498, 8.768], [9.752, 8.802, 6.001], [9.444, 0.815, 5.412], [1.853, 4.984, 5.435], [3.557, 2.752, 11.76], [0.124, 5.247, 9.89], [4.849, 9.368, 13.312], [0.798, 10.384, 11.499], [2.308, 1.771, 11.952], [7.446, 10.5, 11.938], [5.92, 2.359, 9.914], [0.121, 3.906, 9.005], [8.699, 10.322, 7.879], [7.53, 8.164, 9.005], [6.545, 5.795, 10.409], [6.266, 6.382, 15.53], [0.274, 6.655, 9.166], [1.381, 1.703, 9.535], [2.088, 3.343, 7.369], [1.497, 5.196, 10.885], [8.383, 9.534, 9.252], [4.736, 3.027, 9.09], [7.746, 3.47, 10.901], [7.288, 1.535, 12.317], [5.295, 6.881, 6.4], [6.486, 0.99, 23.048], [8.043, 0.986, 26.618], [7.714, 9.736, 24.804], [1.887, 6.288, 22.292], [5.587, 9.823, 22.385], [8.906, 7.998, 23.302], [10.483, 0.99, 26.567], [5.186, 9.742, 24.608], [1.388, 8.002, 23.004], [10.623, 2.834, 22.433], [1.352, 4.485, 25.093], [2.792, 4.484, 26.62], [5.233, 7.99, 26.566], [9.188, 6.236, 26.193], [6.756, 4.793, 22.859], [8.042, 4.485, 26.622], [2.465, 2.735, 24.805], [7.997, 8.521, 20.123], [6.058, 5.661, 17.41], [8.757, 4.912, 19.796], [3.522, 2.927, 17.516], [10.409, 5.977, 21.501], [2.793, 0.984, 26.619], [3.044, 1.692, 21.156], [10.447, 6.748, 18.478], [7.574, 9.707, 21.585], [7.715, 2.737, 24.806], [3.937, 6.235, 26.194], [3.938, 9.734, 26.193], [6.602, 4.487, 25.094], [9.016, 3.962, 22.615], [5.677, 6.257, 21.902], [8.847, 6.105, 22.726], [2.465, 9.736, 24.805], [0.588, 3.261, 20.578], [3.534, 10.088, 22.42], [3.627, 9.897, 16.389], [7.737, 6.9, 21.191], [1.809, 6.832, 20.246], [1.355, 4.406, 23.02], [7.202, 4.073, 18.018], [5.263, 0.619, 20.67], [7.321, 2.728, 22.347], [1.351, 0.986, 25.094], [9.188, 2.736, 26.195], [10.483, 4.491, 26.563], [10.437, 2.743, 24.609], [4.58, 4.498, 17.119], [8.043, 7.985, 26.619], [1.352, 7.986, 25.091], [9.188, 9.735, 26.194], [2.792, 7.984, 26.617], [10.436, 9.745, 24.608], [10.436, 6.244, 24.608], [9.409, 9.752, 22.696], [6.055, 7.945, 22.984], [6.23, 5.212, 19.912], [10.754, 4.941, 19.704], [2.465, 6.234, 24.805], [0.927, 8.428, 19.64], [6.602, 7.986, 25.093], [9.082, 1.366, 22.464], [6.602, 0.985, 25.093], [3.804, 5.984, 21.935], [7.715, 6.235, 24.807], [10.484, 7.991, 26.564], [9.89, 8.976, 20.847], [3.938, 2.735, 26.195], [5.187, 2.741, 24.611], [5.232, 4.49, 26.566], [5.233, 0.987, 26.565], [5.186, 6.244, 24.61], [8.793, 5.014, 15.438], [0.993, 4.157, 17.096], [9.291, 7.437, 17.713], [5.728, 4.087, 12.188], [5.006, 8.183, 14.419], [0.934, 7.436, 13.446], [1.967, 4.582, 18.238], [7.923, 6.884, 17.991], [4.112, 5.785, 14.341], [9.399, 8.845, 18.309], [9.676, 7.32, 16.185], [2.059, 6.45, 12.901], [7.432, 2.946, 20.326], [10.353, 6.39, 13.996], [5.019, 7.268, 18.209], [2.44, 0.343, 21.721], [1.741, 3.071, 16.361], [6.576, 9.184, 18.782], [2.697, 0.973, 18.112], [0.794, 5.377, 16.035], [1.828, 9.091, 17.92], [5.295, 6.643, 14.363], [4.421, 2.625, 19.323], [4.591, 1.98, 20.696], [2.633, 5.41, 11.911], [4.365, 1.79, 16.093], [4.08, 9.516, 18.824], [3.975, 5.952, 11.363], [7.408, 4.256, 19.523], [0.213, 7.921, 12.165], [2.917, 4.084, 12.598], [1.838, 10.026, 20.59], [4.378, 10.653, 14.21], [5.209, 2.917, 21.695], [9.927, 5.906, 15.43], [5.258, 8.18, 20.576], [10.183, 3.948, 17.79], [2.99, 10.05, 17.79], [4.787, 0.369, 15.706], [1.306, 0.848, 22.676], [6.12, 10.423, 16.075], [5.252, 8.499, 19.063]]}, "run_times": ["melt and quench of 2 cells with the learned potential PET-MAD, 64 runs (186 atoms): 3,452 to 8,199 s each on 4 vCPUs (AMD EPYC, Intel Xeon).", "r²SCAN relaxation, 126 runs (186 atoms): 158 to 898 s each on 16 vCPUs (AMD EPYC, Intel Xeon).", "HSE06 single point, 4 runs (186 atoms): 742 to 1,096 s each on 16 vCPUs (AMD EPYC)."]}